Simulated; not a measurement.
{"formula": "Hf4AlGe", "space_group": "P4/mcc", "property": "electric field gradients and quadrupole couplings", "method": {"name": "r²SCAN", "program": "dft", "known_error": "In our tests on 74 crystals, 83 quadrupole couplings of various elements lay typically 10% from the measured ones, and within 25% four times in five, though small ones can be far off."}, "notes": ["The gradients are for atoms at rest. Vzz is the tensor's principal value of largest size. A coupling is the size of eQVzz/h, for the isotope's tabulated quadrupole moment Q (Stone, IAEA, INDC(NDS)-0833, 2021).", "Spin–orbit coupling is left out, which can move the gradients at and beside Hf. In our tests it moved some heavy elements' by next to nothing, and Bi's in Bi₂Se₃ by over half."], "caution": "Some of these results are doubtful; see the notes after them.", "values": {"sites": {"Hf": {"Vzz_1e21_V_per_m2": -8.26, "asymmetry": 0.77, "isotope": "177Hf", "quadrupole_coupling_size_MHz": 673, "highest_NQR_line_MHz": 135}, "Al": {"Vzz_1e21_V_per_m2": 1.33, "asymmetry": 0.0, "Vzz_axis": "along c (towards a neighbouring Al)", "isotope": "27Al", "quadrupole_coupling_size_MHz": 4.71, "highest_NQR_line_MHz": 1.41}, "Ge": {"Vzz_1e21_V_per_m2": 12.8, "asymmetry": 0.0, "isotope": "73Ge", "quadrupole_coupling_size_MHz": 60.5, "highest_NQR_line_MHz": 10.1}}}, "structure": {"cell": {"a": 6.69, "c": 5.283}, "sites": [["Hf", "8m", 0.1558, 0.3489, 0], ["Al", "2a", 0, 0, 0.25], ["Ge", "2c", 0.5, 0.5, 0.25]], "relaxed_in": "r²SCAN", "starting_structure": "a calculated one from the Alexandria database"}, "ground_state": {"method": "r²SCAN", "program": "dft", "energy_above_hull_meV_per_atom": 23, "magnetic_order": "none"}, "notes_on_the_results": {"notes": ["By Löwdin's projections, Al's p orbital along the axis of Vzz holds 0.75 electrons, and the two across it 0.94 each on average. These counts move charge from anions to cations, so they compare only between sites with like neighbours, and to about 0.03 electron. In our tests an imbalance of under 0.2 electron followed the gradient poorly.", "At Hf and Ge, a coarser mesh of k-points may change the gradient by up to a quarter, or by 0.04 × 10²¹ V/m² where it is small.", "The remaining notes are on the crystal's structure and ground state.", "The crystal lies 23 meV per atom above another structure of this formula, one built by analogy with a form of Hf₄GaGe, in space group I422."]}, "run_times": {"this_property": ["r²SCAN single point with electric field gradients (12 atoms, 768 k-points): 13 s on 16 vCPUs (AMD EPYC).", "r²SCAN single point with electric field gradients (12 atoms, 360 k-points): 37 s on 4 vCPUs (AMD EPYC).", "r²SCAN single point (12 atoms, 360 k-points): 42 s on 4 vCPUs (AMD EPYC).", "Together these used 8.7 vCPU-minutes."]}}